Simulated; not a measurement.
{"formula": "Ba3P6O6N8", "space_group": "P-3", "property": "point defect", "of": {"defect": "F on O's site"}, "method": {"name": "r²SCAN supercell at one k-point, searched from several starting structures in PBEsol, relaxed in VASP, given its energies by single points in our DFT code, corrected for its size, and set against HSE06's band edges", "program": "VASP 6.6.1 for the supercells' structures, with our DFT code for their energies, our DFT code for the band edges and the permittivity, and pydefect 0.10.1 for the correction", "known_error": "Twenty donors' levels were 0.15 eV from measured ones on average, but the seven deeper than 0.1 eV were 0.4 off and the worst 1.4; formation energies were 0.5 eV off for Schottky and Frenkel pairs, nearly all in halides, and a like calculation of neutral oxygen vacancies was 0.8 eV off. All those tests but the oxygen vacancies' had VASP's energies for the supercells, and not our DFT code's. The cells weren't relaxed again in our DFT code, which would usually change the energies only slightly. A capture's relaxation and emission peak are more sensitive to that."}, "notes": ["Charges from +1 to −3 were calculated, in a supercell of 69 atoms whose images lie 9.8 Å apart. There, at one mean-value k-point, away from Γ, VASP relaxed 19 defect structures with PBEsol, and then, with r²SCAN, the best at each charge that the defect held. A relaxation stops, often at its first step in the second functional, once it is predicted to gain under 4 meV more in the first or 8 meV in the second, and that gain is counted. One that runs out of steps may have up to 50 meV left. The size correction (after Kumagai and Oba) uses a static permittivity of 9.9 to 11.0 by axis.", "The remaining notes are on the crystal's structure and ground state.", "The gap in r²SCAN is typically 20 to 30% too narrow, by our tests."], "caution": "Some of these results are doubtful; see the notes after them.", "structure": {"cell": {"a": 7.419, "c": 6.333}, "sites": [["Ba", "1a", 0, 0, 0], ["Ba", "2d", "1/3", "2/3", 0.1146], ["P", "6g", 0.1763, 0.4002, 0.6027], ["O", "6g", 0.0772, 0.3679, 0.8211], ["N", "2d", "1/3", "2/3", 0.5724], ["N", "6g", 0.0229, 0.3283, 0.4019]], "relaxed_in": "r²SCAN", "starting_structure": "a measured one from the Crystallography Open Database"}, "values": {"host_band_gap_eV": 6.03, "stable_charges": [1, -1], "further_charges_may_be_stable": true, "transition_levels": [{"charges": "+1/-1", "above_valence_band_eV": 2.83, "below_conduction_band_eV": 3.2}], "formation_energy_with_fermi_level_at_valence_band_top_eV": {"+1": -0.73, "0": 2.49, "-1": 4.92}, "formation_energy_with_fermi_level_in_mid_gap_eV": 1.91, "growth_for_these_energies": {"chemical_potentials_from_elements_at_0_K_eV": {"F": -4.68, "O": -3.84}, "in_equilibrium_with": ["solid Ba₃P₁₄ from the Materials Project", "solid BaP₁₀ from the Materials Project", "solid Ba₃(PO₄)₂ from the Materials Project", "solid Ba₅(PO₄)₃F from the Materials Project"]}, "capture_of_a_carrier": {"charge_before": 0, "captures": "hole", "zero_phonon_line_eV": 3.22, "relaxation_energy_eV": 2.6, "mean_phonon_energy_meV": 47, "huang_rhys_factor": 55.2, "classical_barrier_to_nonradiative_capture_eV": 0.04, "emission_peak_if_radiative_eV": null, "emission_width_at_300_K_eV": null}}, "ground_state": {"method": "r²SCAN", "program": "our DFT code", "energy_above_hull_meV_per_atom": 0, "magnetic_order": "none"}, "notes_on_the_results": {"notes": ["Aligned by the mean electrostatic potential, HSE06's valence-band top lies 0.64 eV below r²SCAN's, and its conduction-band bottom 0.28 eV above r²SCAN's, whose gap is 5.11 eV with the supercell's settings. Unless it is said below, a deep level stays put while those edges move, so its depth changes by that edge's shift.", "The formation energies and levels are from single points in our DFT code with r²SCAN, at the same k-point, on the structures that VASP relaxed: the perfect cell's and the defect's at charges of +1, 0, −1, −2 and −3. The elements' energies are our DFT code's too, as the chemical potentials are. The structures, the spins, the orbitals that decide which states count and the relaxation that follows a capture are VASP's. So are r²SCAN's own gap and band edges above, and the energy by which the perfect crystal traps a carrier, which therefore compares only roughly with the energies here.", "The level (+1/−1) takes more than one electron at once (negative U), and there the charge 0 lies 0.39 eV higher.", "At a charge of +1, it has 1 P at 1.64 Å, where O had 1 P at 1.53 Å. At a charge of −1, it has 3 Ba at 2.46 to 2.55 Å, 2 O at 2.62 to 2.71 Å, 1 N at 2.69 Å and 1 P at 2.79 Å, where O had 1 P at 1.53 Å and 1 Ba at 2.74 Å, and lies 1.2 Å off the site. At a charge of −3, it has 3 Ba at 2.51 to 2.57 Å, 2 O at 2.87 to 3.05 Å and 1 P at 3.03 Å, where O had 1 P at 1.53 Å and 1 Ba at 2.74 Å, and lies 0.7 Å off the site, and one P atom has moved 1.7 Å off its site.", "By these energies the crystal can't form from N₂ and O₂ at 1000 K and 1 bar (−1.03 eV for N and −1.10 eV for O), so the growth that needs the least of those gases is taken, whether or not it is the best.", "At a charge of 0 the defect can capture a hole from the valence-band top, which frees 3.22 eV. The atoms then move, by 4.8 amu^½ Å in mass-weighted distance, and give 2.60 eV to phonons, so the emission peaks at 0.62 eV. Of that relaxation, 0.29 eV is the correction for the cell's size, mostly for the ions' polarisation beyond it. The motion and its forces are only those within the cell. By the forces that set off that motion, the phonons' mean energy is 47 meV, and so the Huang–Rhys factor is 55. That makes the band 0.82 eV wide at half its height in the cold, and 0.97 eV at 300 K. The two states' parabolas cross 0.04 eV up, which is the classical barrier to capture without light. Any error in HSE06's gap passes into these energies. This capture is at the level (+1/0), 3.22 eV above the valence-band top and 2.80 eV below the conduction-band bottom. That isn't among the levels above, since the state at a charge of 0 misses being stable by 0.39 eV where it comes nearest. In that state, with one unpaired electron and 46% of the atoms' spin on one P, it has 1 P at 2.50 Å, 3 Ba at 2.53 to 2.62 Å, 2 O at 2.84 to 2.97 Å and 1 N at 3.02 Å, where O had 1 P at 1.53 Å and 1 Ba at 2.74 Å, and lies 0.8 Å off the site. Stiff modes rule the phonons' mean energy, so the Huang–Rhys factor is a lower bound. By these energies so much of what the capture frees goes to phonons that it would hardly give light, so its peak and width are only for information. The hole is taken from its band's edge, though by this method it first traps itself in this crystal, by 0.23 eV, which would lower the zero-phonon line by as much. In our tests in GaN, this method's emission peaks were 0.15 to 0.9 eV too low.", "At a charge of −3, but for the move of the conduction-band bottom to HSE06's, electrons are bound hardly more deeply than in the perfect crystal, if at all, and may lie on the host. So that charge isn't counted. Whether a charge more negative than −1 is stable isn't known, since that turns on an energy that this method can't give.", "These numbers aren't settled, and are only for information. With the Fermi level at the valence-band top, the formation energy came out at 9.49 eV at a charge of −2 and 13.88 eV at −3. Counted from the valence-band top, the runs put the level (−1/−3) at 4.48 eV.", "With the Fermi level less than 0.73 eV above the valence-band top, or less than 1.11 eV below the conduction-band bottom, its energy is below zero, so it would form until it had pushed the Fermi level back.", "Only the nearest neighbours are listed, so longer bonds may be left out. HSE06 often makes so wide a gap too narrow, by a few tenths of an eV or, in the widest, by over 2 eV, so levels may lie further from one edge or both than is given, and one just inside the true gap may be missed. The edges' error also passes into the formation energies of charged states, and of those with a shallow or localised carrier."]}, "run_times": {"this_property": ["Our DFT code, r²SCAN single point (23 atoms, 36 k-points): 11 s on 4 vCPUs (AMD EPYC).", "Our DFT code, HSE06 single point with band energies (23 atoms, 18 k-points, bands at 2 k-points): 61 s on 16 vCPUs (AMD EPYC).", "Our DFT code, r²SCAN single point with band energies (23 atoms, 80 k-points, bands at 4 k-points): 15 s on 4 vCPUs (AMD EPYC).", "Our DFT code, r²SCAN DFPT Γ-point phonons, permittivity and Born charges with their ground state (23 atoms, 36 k-points, further k-points of its own for the field's response): 33 s on 16 vCPUs (AMD EPYC).", "pydefect, finite-size charge corrections, 22 runs: 2 to 3 s each on 4 vCPUs (AMD EPYC), summing to 61 s.", "Our DFT code, r²SCAN single point, 6 runs (69 atoms, 1 k-point): from 30 s (charged cell) to 70 s (spin-polarised, charged cell) on 4 vCPUs (Intel Xeon), summing to 4.7 min.", "Its runs, timed or not, include those on the perfect crystal, and any on an element, but not those behind its hull of competing phases."]}}